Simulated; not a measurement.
{"formula": "Hf2AuAl3", "space_group": "R-3m", "property": "plasma frequency and Fermi velocity", "method": {"name": "r²SCAN", "program": "The DFT code and BoltzTraP2 26.3.1", "known_error": "In our tests on 28 metals, its plasma frequencies missed the measured ones by 13% in the median and were mostly too high, most of all in the magnets Fe and FeSn, at 1.7 and 2.6 times the measured."}, "notes": ["BoltzTraP2 interpolated the bands from 580 irreducible k-points. The sums over the Fermi surface are at 300 K, without spin–orbit coupling. The plasma frequency is Drude's, unscreened. All electrons are taken to have one mean free path λ, which isn't calculated. Correlations that make electrons heavier are left out.", "These are the figures of the magnetic order that is given, and can change much with that order."], "caution": "The crystal's structure or ground state is in some doubt; see the notes after the results.", "values": {"plasma_frequency_eV": 3.81, "rms_fermi_velocity_1e5_m_per_s": 4.72, "resistivity_times_mean_free_path_1e-16_ohm_m2": 16.9, "lowest_plasma_frequency_eV": 3.69, "highest_plasma_frequency_eV": 4.03, "resistivity_times_mean_free_path_along_best_axis_1e-16_ohm_m2": 15.5, "resistivity_times_mean_free_path_along_worst_axis_1e-16_ohm_m2": 17.6, "spin_polarisation_of_current_percent": -12}, "structure": {"cell": {"a": 5.302, "c": 12.744}, "sites": [["Hf", "6c", 0, 0, 0.3768], ["Au", "3a", 0, 0, 0], ["Al", "9d", 0.5, 0, 0.5]], "relaxed_in": "r²SCAN", "starting_structure": "a calculated one from the Materials Project"}, "ground_state": {"method": "r²SCAN", "program": "dft", "energy_above_hull_meV_per_atom": 0, "magnetic_order": "ferromagnetic"}, "notes_on_the_results": {"notes": ["The plasma frequency is 3.69 eV in the ab plane and 4.03 along c, with a root mean square of 3.81.", "The resistivity times λ is 17.6 × 10⁻¹⁶ Ω m² in the ab plane and 15.5 along c, with a harmonic mean of 16.9.", "The mean plasma frequency is 2.52 eV for the majority spin and 2.85 eV for the minority spin, which add in squares. In these sums the two spins have 0.22 and 0.21 states per eV and atom, with root-mean-square velocities of 4.36 and 5.06 × 10⁵ m/s. With one relaxation time, the current's spin polarisation is 12%, in favour of the minority spin.", "The remaining notes are on the crystal's structure and ground state.", "DFT often gives a metal weak moments that the real one lacks, so this one's may not be real."]}, "run_times": {"this_property": ["r²SCAN single point with band energies, 5 runs (6 atoms, 1,024 k-points, spin-polarised): from 13 s (bands at 85 k-points) to 20 s (bands at 320 k-points) on 16 vCPUs (AMD EPYC), summing to 85 s.", "BoltzTraP2, band interpolation and Boltzmann transport, 3 runs (6 atoms, 8 bands): from 7 s (85 irreducible k-points) to 11 s (580 irreducible k-points) on 4 vCPUs (Intel Xeon), summing to 26 s.", "Together these used 24 vCPU-minutes."]}}